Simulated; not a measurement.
{"material": "amorphous SiO₂/largely crystalline HfO₂ with an oxide layer of 50% In and 50% Nb", "family": "dipole layers between amorphous silica and largely crystalline hafnia", "design": {"dopant": "Nb", "codopant": "In", "share": 50}, "added_cations_1e14_per_cm2": {"In": 3.63, "Nb": 3.63}, "method": "Learned potentials made this structure. NEP89 quenched the two films, and PET-MAD relaxed them, and then, with every mass set to 25 u, melted the middle of the stack at 5000 K, held it at 3200 K for 4.5 ps, cooled it to 1400 K in 9 ps and then to 100 K, and relaxed it. r²SCAN at 500 eV (PAW, Γ point, dipole correction) then relaxed it for up to 12 steps, towards 0.12 eV/Å. Atoms tagged 0 stayed where the potentials put them, and those tagged 2 moved as one body. The undoped stacks' and crystalline oxides' values were calculated beforehand in the DFT code, with the same PAW files. A threshold shift is the vacuum step of a blank, which is the same stack with a layer of HfO₂, less this stack's.", "check_against_measurements": "This method missed its check: for six elements, differences between mean shifts were 0.32 V off, where 0.25 was allowed and predicting no change gives 0.44. That supports a large change's direction, and not its size. The other quantities are unchecked. No measured shift was compared for In. No measured shift was compared for Nb.", "limits": "There is no silicon channel, gate metal or fixed charge, and the layer was put at the interface by hand. The potentials have no explicit long-range electrostatics. PET-MAD's energies favour large dipoles more than r²SCAN's do, so it probably exaggerates differences between layers. The slab's free faces can set its gap. The melt's height is fixed by an assumed volume for each oxide, which the added thickness mostly repeats.", "note": "This is one small glass. Its step scatters from glass to glass by 0.6 to 1.2 V, depending on the layer, so only the mean of many is a prediction. A state's shares are as the DFT code divides it among the atoms, and another division would give other shares.", "zero_of_the_shifts": "The blank only adds HfO₂ to HfO₂, which should shift nothing, yet its vacuum step lies 0.26 ± 0.05 V from that of the stack with no layer, for an unknown cause. So the zero of these shifts is unsure by about that much, and those from the blank were mostly more negative than the measured ones. This layer's mean shift is negative from the blank and positive from the stack with no layer, so the calculation doesn't show which way it moves a threshold.", "threshold_shift_of_all_cells_V": {"mean": -0.036, "standard_error": 0.068, "cells": 126, "mean_from_the_stack_with_no_layer": 0.229}, "r2SCAN": {"vacuum_step_hafnia_less_silica_eV": -1.439, "slab_gap_eV": 3.372, "highest_filled_state_shares": {"O": 0.95, "Si": 0.0, "Hf": 0.04, "Nb": 0.0, "In": 0.0}, "lowest_empty_state_shares": {"O": 0.3, "Si": 0.01, "Hf": 0.03, "Nb": 0.64, "In": 0.02}, "threshold_shift_V": -0.352, "largest_force_left_eV_per_angstrom": 0.118, "dopants": {"In": {"effective_coordination_number": 4.74, "oxygen_bond_angstrom": 2.101, "share_of_its_oxygens_on_Si": 0.2, "share_of_its_oxygens_on_Hf": 0.75}, "Nb": {"effective_coordination_number": 4.85, "oxygen_bond_angstrom": 1.942, "share_of_its_oxygens_on_Si": 0.1, "share_of_its_oxygens_on_Hf": 0.9}}, "Si_O_Si_bridges": 45, "oxygens_on_one_Si": 7, "O_O_bonds": 0}, "structure_from_the_learned_potentials": {"cell_angstrom": [10.5, 10.5, 29.0], "elements": "O O Si O Si O Si O O O O Si O Si O O Si O O O O O O Si O O O O Si O O O Si Si Si O O Si O O Si O Si O O Si Si O O Si O Si Si O Si Si O O O O O O O O O O O Si O O Si Si Hf O O Hf O Hf Hf O O O O O O Hf O Hf O O O O O Hf Hf O Hf Hf O O Hf Hf O O Hf Hf Hf O O Hf O Hf O O O O O O Hf Hf O O O Hf O Hf O O O O O O O O O O O O Hf O O O Hf Hf O O O Nb In O Nb O O O In O O O O Nb In O O In Nb O O O", "tags": "111000110001001010101111110011110111101001001100010100001011100110110101222222112212222211212222122111211211212111222212121211211121111121121121111111111111111111111111", "positions_angstrom": [[6.669, 2.476, 9.998], [3.198, 5.717, 9.825], [0.915, 7.704, 11.155], [10.055, 2.446, 8.808], [4.059, 4.326, 5.858], [10.076, 6.903, 7.65], [3.304, 5.712, 11.446], [7.7, 1.416, 12.28], [9.13, 8.247, 5.771], [6.52, 6.773, 7.613], [8.006, 0.011, 5.703], [4.837, 9.29, 10.401], [5.602, 4.932, 5.792], [1.937, 6.441, 5.55], [1.188, 7.582, 9.579], [5.473, 0.71, 6.44], [6.474, 5.41, 11.817], [7.048, 4.171, 7.845], [7.369, 6.742, 12.116], [9.766, 10.467, 7.556], [9.061, 0.524, 10.16], [5.504, 8.022, 9.659], [3.547, 9.72, 9.469], [3.045, 0.741, 9.256], [4.777, 3.864, 9.323], [1.092, 9.133, 11.842], [3.003, 5.303, 5.012], [2.064, 6.485, 7.175], [8.722, 0.263, 11.741], [5.914, 2.405, 14.514], [1.99, 3.53, 9.121], [4.865, 5.774, 11.947], [3.913, 1.186, 6.284], [8.382, 7.707, 11.264], [6.377, 3.903, 9.3], [5.955, 0.003, 10.395], [2.227, 6.898, 11.849], [9.46, 9.825, 6.066], [6.852, 5.096, 10.269], [7.665, 1.368, 7.898], [1.809, 9.397, 5.807], [8.064, 7.768, 9.657], [6.841, 5.403, 6.789], [6.835, 9.361, 7.816], [8.228, 9.214, 11.864], [0.885, 2.529, 9.744], [6.793, 7.977, 8.672], [0.389, 10.054, 5.282], [3.007, 0.001, 5.575], [5.546, 1.54, 10.703], [3.948, 2.685, 5.566], [3.327, 4.397, 8.899], [1.074, 7.456, 8.01], [0.328, 6.162, 5.245], [9.141, 1.09, 8.572], [9.542, 6.713, 6.123], [2.327, 2.079, 12.856], [3.537, 4.511, 7.339], [4.014, 1.642, 10.182], [5.369, 1.983, 12.261], [9.91, 7.146, 11.439], [3.166, 1.264, 7.73], [1.465, 8.93, 7.37], [0.512, 3.049, 11.228], [4.456, 9.05, 11.917], [2.218, 7.992, 5.045], [9.778, 0.36, 13.038], [7.082, 2.569, 13.283], [8.254, 5.712, 6.01], [1.534, 1.032, 9.74], [6.946, 0.243, 6.946], [1.45, 3.395, 12.532], [9.826, 8.799, 23.551], [2.822, 2.302, 21.982], [8.071, 4.706, 23.977], [8.075, 0.892, 22.462], [9.821, 2.304, 21.979], [4.573, 0.892, 22.465], [3.455, 3.507, 17.055], [8.156, 8.791, 19.981], [2.823, 7.549, 21.965], [1.074, 9.944, 23.983], [8.088, 6.241, 20.329], [8.077, 9.948, 23.983], [9.825, 5.022, 22.163], [6.325, 8.8, 23.555], [6.323, 10.276, 22.173], [1.076, 6.137, 22.445], [2.706, 6.765, 18.258], [1.106, 6.398, 20.36], [4.571, 9.947, 23.988], [8.539, 7.34, 15.684], [9.829, 7.55, 21.963], [2.825, 3.555, 23.563], [6.324, 3.558, 23.559], [8.072, 2.262, 23.934], [2.959, 7.823, 19.887], [9.823, 3.556, 23.561], [9.826, 10.276, 22.167], [6.953, 4.106, 12.689], [3.981, 1.666, 13.76], [6.904, 3.395, 16.053], [4.576, 2.26, 23.939], [6.342, 0.455, 18.229], [6.447, 7.475, 19.768], [1.074, 0.891, 22.461], [2.444, 0.368, 16.172], [9.977, 6.516, 18.253], [1.074, 7.501, 23.921], [8.549, 5.022, 18.74], [1.075, 4.7, 23.979], [6.764, 6.843, 16.344], [1.306, 8.945, 20.003], [2.718, 1.479, 17.875], [6.324, 5.023, 22.157], [8.077, 7.507, 23.916], [6.32, 2.302, 21.978], [2.826, 5.02, 22.165], [2.75, 2.008, 19.802], [8.075, 6.14, 22.443], [8.713, 4.106, 16.839], [4.576, 4.704, 23.979], [10.264, 3.947, 19.386], [2.824, 8.798, 23.553], [0.905, 1.37, 20.295], [10.132, 7.922, 19.893], [1.07, 2.257, 23.936], [4.684, 6.563, 20.347], [3.209, 2.368, 15.453], [9.511, 1.336, 18.225], [6.326, 7.553, 21.964], [4.501, 1.24, 20.294], [6.816, 6.024, 18.172], [0.554, 9.497, 15.448], [8.305, 2.62, 14.548], [1.423, 4.029, 16.946], [4.578, 7.506, 23.916], [4.594, 0.336, 16.271], [8.206, 10.168, 18.464], [2.824, 10.274, 22.169], [1.193, 6.76, 16.059], [2.969, 9.099, 17.06], [4.575, 6.139, 22.444], [10.184, 7.893, 16.534], [8.469, 10.388, 16.075], [7.854, 3.338, 19.559], [3.005, 3.819, 19.117], [9.653, 2.188, 19.817], [1.348, 5.209, 18.652], [8.145, 0.94, 20.287], [3.075, 7.069, 16.183], [6.464, 5.14, 15.435], [2.657, 4.403, 12.089], [4.652, 8.884, 19.261], [2.759, 8.868, 12.971], [3.791, 5.339, 16.28], [5.519, 3.115, 17.544], [6.875, 8.566, 17.799], [3.163, 7.517, 14.441], [5.074, 9.542, 17.453], [10.398, 3.629, 15.581], [5.065, 7.919, 16.27], [0.564, 3.985, 13.72], [6.204, 2.124, 19.564], [9.801, 0.361, 14.937], [3.087, 10.462, 14.265], [0.534, 1.561, 15.668], [9.918, 9.073, 18.113]]}, "structure_after_r2SCAN": {"cell_angstrom": [10.5, 10.5, 29.0], "elements": "O O Si O Si O Si O O O O Si O Si O O Si O O O O O O Si O O O O Si O O O Si Si Si O O Si O O Si O Si O O Si Si O O Si O Si Si O Si Si O O O O O O O O O O O Si O O Si Si Hf O O Hf O Hf Hf O O O O O O Hf O Hf O O O O O Hf Hf O Hf Hf O O Hf Hf O O Hf Hf Hf O O Hf O Hf O O O O O O Hf Hf O O O Hf O Hf O O O O O O O O O O O O Hf O O O Hf Hf O O O Nb In O Nb O O O In O O O O Nb In O O In Nb O O O", "tags": "111000110001001010101111110011110111101001001100010100001011100110110101222222112212222211212222122111211211212111222212121211211121111121121121111111111111111111111111", "positions_angstrom": [[6.68, 2.497, 9.989], [3.245, 5.778, 9.791], [0.912, 7.719, 11.139], [10.055, 2.446, 8.808], [4.059, 4.326, 5.858], [10.076, 6.903, 7.65], [3.328, 5.782, 11.414], [7.66, 1.387, 12.198], [9.13, 8.247, 5.771], [6.52, 6.773, 7.613], [8.006, 0.011, 5.703], [4.844, 9.314, 10.386], [5.602, 4.932, 5.792], [1.937, 6.441, 5.55], [1.189, 7.577, 9.573], [5.473, 0.71, 6.44], [6.482, 5.424, 11.803], [7.048, 4.171, 7.845], [7.387, 6.742, 12.109], [9.766, 10.467, 7.556], [9.074, 0.505, 10.137], [5.511, 8.031, 9.671], [3.556, 9.738, 9.453], [3.056, 0.763, 9.26], [4.771, 3.865, 9.329], [1.044, 9.173, 11.782], [3.003, 5.303, 5.012], [2.064, 6.485, 7.175], [8.725, 0.253, 11.71], [5.879, 2.534, 14.479], [1.989, 3.577, 9.131], [4.878, 5.799, 11.954], [3.913, 1.186, 6.284], [8.398, 7.7, 11.252], [6.369, 3.92, 9.293], [5.978, 0.01, 10.364], [2.252, 6.965, 11.824], [9.46, 9.825, 6.066], [6.835, 5.123, 10.25], [7.665, 1.368, 7.898], [1.809, 9.397, 5.807], [8.071, 7.762, 9.649], [6.841, 5.403, 6.789], [6.835, 9.361, 7.816], [8.247, 9.205, 11.853], [0.885, 2.559, 9.734], [6.793, 7.977, 8.672], [0.389, 10.054, 5.282], [3.007, 0.001, 5.575], [5.578, 1.541, 10.687], [3.948, 2.685, 5.566], [3.334, 4.43, 8.899], [1.074, 7.456, 8.01], [0.328, 6.162, 5.245], [9.141, 1.09, 8.572], [9.542, 6.713, 6.123], [2.333, 2.173, 12.816], [3.537, 4.511, 7.339], [4.035, 1.642, 10.202], [5.404, 2.004, 12.26], [9.92, 7.136, 11.438], [3.166, 1.264, 7.73], [1.465, 8.93, 7.37], [0.49, 3.098, 11.205], [4.446, 9.132, 11.909], [2.218, 7.992, 5.045], [9.756, 0.427, 13.009], [6.986, 2.535, 13.18], [8.254, 5.712, 6.01], [1.554, 1.072, 9.758], [6.946, 0.243, 6.946], [1.449, 3.483, 12.474], [9.855, 9.011, 23.448], [2.851, 2.514, 21.879], [8.1, 4.918, 23.875], [8.104, 1.103, 22.36], [9.849, 2.516, 21.876], [4.602, 1.103, 22.363], [3.529, 3.694, 16.971], [8.146, 8.991, 19.88], [2.852, 7.761, 21.863], [1.103, 10.155, 23.88], [8.124, 6.438, 20.208], [8.106, 10.16, 23.88], [9.853, 5.234, 22.06], [6.354, 9.012, 23.452], [6.352, 10.488, 22.07], [1.105, 6.349, 22.343], [2.726, 6.946, 18.167], [1.127, 6.593, 20.269], [4.6, 10.159, 23.885], [8.526, 7.548, 15.602], [9.858, 7.762, 21.86], [2.854, 3.767, 23.461], [6.352, 3.77, 23.456], [8.101, 2.474, 23.832], [2.975, 8.034, 19.78], [9.851, 3.768, 23.458], [9.854, 10.488, 22.064], [6.972, 4.105, 12.646], [3.953, 1.751, 13.774], [6.954, 3.541, 15.927], [4.604, 2.472, 23.836], [6.337, 0.648, 18.134], [6.477, 7.671, 19.643], [1.103, 1.102, 22.358], [2.311, 0.524, 16.11], [10.008, 6.7, 18.143], [1.103, 7.713, 23.818], [8.577, 5.229, 18.606], [1.103, 4.912, 23.876], [6.749, 7.027, 16.218], [1.308, 9.129, 19.895], [2.734, 1.617, 17.798], [6.353, 5.235, 22.055], [8.106, 7.719, 23.814], [6.348, 2.514, 21.876], [2.855, 5.232, 22.062], [2.791, 2.182, 19.698], [8.104, 6.352, 22.341], [8.764, 4.258, 16.698], [4.604, 4.916, 23.876], [10.283, 4.147, 19.283], [2.853, 9.01, 23.45], [0.935, 1.591, 20.2], [10.131, 8.105, 19.779], [1.099, 2.469, 23.833], [4.717, 6.786, 20.237], [3.158, 2.541, 15.392], [9.544, 1.513, 18.128], [6.355, 7.765, 21.862], [4.542, 1.432, 20.204], [6.85, 6.223, 18.044], [0.472, 9.812, 15.439], [8.275, 2.476, 14.467], [1.511, 4.227, 16.905], [4.606, 7.718, 23.814], [4.576, 0.502, 16.13], [8.205, 10.357, 18.344], [2.853, 10.486, 22.067], [1.183, 6.962, 15.952], [2.927, 9.262, 16.939], [4.603, 6.351, 22.341], [10.185, 8.137, 16.399], [8.394, 10.554, 16.054], [7.882, 3.55, 19.44], [3.078, 3.989, 19.028], [9.678, 2.384, 19.712], [1.394, 5.39, 18.599], [8.156, 1.154, 20.182], [3.077, 7.245, 16.1], [6.532, 5.294, 15.322], [2.658, 4.468, 12.012], [4.619, 9.12, 19.142], [2.713, 8.999, 12.916], [3.847, 5.52, 16.203], [5.585, 3.312, 17.407], [6.859, 8.755, 17.691], [3.178, 7.64, 14.349], [5.07, 9.749, 17.335], [10.535, 3.897, 15.546], [5.052, 8.105, 16.178], [0.568, 4.129, 13.638], [6.248, 2.312, 19.474], [9.63, 0.714, 14.884], [3.006, 10.573, 14.233], [0.475, 1.804, 15.615], [9.905, 9.248, 18.026]]}, "run_times": ["melt and quench of 2 cells with the learned potential PET-MAD, 64 runs (168 atoms): 4,223 to 6,777 s each on 4 vCPUs (AMD EPYC).", "r²SCAN relaxation, 127 runs (168 atoms): 143 to 1,041 s each on 16 vCPUs (AMD EPYC, Intel Xeon).", "HSE06 single point, 4 runs (168 atoms): 606 to 761 s each on 16 vCPUs (AMD EPYC, Intel Xeon)."]}